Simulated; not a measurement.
{"formula": "LaOsGe3", "space_group": "I4mm", "property": "phonon-limited electrical resistivity", "method": {"name": "Harmonic phonons and their coupling to the electrons by linear response in r²SCAN, without spin–orbit coupling, and then the Boltzmann equation, whose result our own script scales to the converged plasma energy", "program": "dft", "known_error": "In our tests it gave 0.35 to 1.6 times the measured resistivities of 37 compounds, and typically 0.85 times."}, "notes": ["The mesh of phonons stands for a supercell 13 Å wide. The electrons' smearing of 0.4 eV, with which the phonons were calculated, can hide a weak charge-density wave. For the sums over the Fermi surface, the phonons and their coupling were interpolated onto a much denser mesh.", "The resistivity that is given without an axis is the inverse of the conductivity's mean over directions, the mean free path is a mean too, and the plasma energy a root mean square.", "Spin–orbit coupling is left out, which may matter with Os.", "In our tests on 20 superconductors, λ in r²SCAN was typically 1.5 times the value inferred from experiment."], "caution": "Some of these results are doubtful; see the notes after them.", "values": {"resistivity_300K_microohm_cm": 33, "resistivity_by_axis_300K_microohm_cm": {"a": 42, "c": 23}, "resistivity_rise_300K_percent_per_K": 0.36, "resistivity_77K_microohm_cm": 5.6, "resistivity_of_8nm_wire_along_best_of_three_axes_300K_microohm_cm": 35, "current_weighted_mean_free_path_300K_nm": 6.6, "drude_lifetime_300K_fs": 11, "electronic_thermal_conductivity_by_wiedemann_franz_300K_W_per_m_K": 22, "plasma_energy_eV": 3.7, "plasma_energy_by_axis_eV": {"a": 3.2, "c": 4.6}, "root_mean_square_fermi_speed_1e6_m_per_s": 0.53, "states_of_both_spins_at_fermi_level_per_eV_per_atom": 0.39, "electron_phonon_coupling_lambda": 0.39, "transport_electron_phonon_coupling": 0.4, "phonon_energy_below_which_half_of_the_transport_coupling_lies_meV": 14, "phonon_energy_below_which_half_of_the_resistivity_at_77K_lies_meV": 12}, "structure": {"cell": {"a": 4.452, "c": 10.18}, "sites": [["La", "2a", 0, 0, 0], ["Os", "2a", 0, 0, 0.3396], ["Ge", "2a", 0, 0, 0.5723], ["Ge", "4b", 0, 0.5, 0.2389]], "relaxed_in": "r²SCAN", "starting_structure": "a calculated one from the Materials Project"}, "ground_state": {"method": "r²SCAN", "program": "dft", "energy_above_hull_meV_per_atom": 0, "magnetic_order": "none"}, "notes_on_the_results": {"notes": ["In μΩ cm, the resistivity is 1207 times the transport coupling, λ_tr, over the square of the plasma energy in eV, times 0.97 for how fully 300 K excites the phonons, and times 0.99 for the rest: the current favours the states that scatter least, and the bands change within kT of the Fermi level. The rise with temperature and the value at 77 K are by Ziman's formula, which at 77 K lay 10 to 80% above the full Boltzmann equation in our tests.", "The wire is a square one along c, the best of three directions at right angles, whose walls scatter every electron diffusely. Wires in other directions may differ: in our two tests on cubic metals, they gave up to 7% more in NiAl, and about twice as much in ReO₃.", "The mean free path isn't scaled to the converged plasma energy, and its convergence with the mesh for the Fermi surface wasn't checked. With an eighth of the points on the mesh for the Fermi surface, the resistivity comes out within 1%, and the wire's differs by under 1%. The full mesh's density of states is within 3% of the converged one. The phonons' own mesh wasn't refined. At q = (0.5, 0, 0.5) in the reciprocal axes of the cell that is given, where a distortion would double the primitive cell, the phonons are merely interpolated, so an instability there could be missed."]}, "run_times": {"this_property": ["r²SCAN single point, 2 runs (5 atoms): 7 s (5×5×5 k-mesh) and 14 s (864 k-points) on 4 vCPUs (Intel Xeon).", "r²SCAN relaxation (5 atoms, 400 k-points, 3 steps): 17 s on 4 vCPUs (Intel Xeon).", "r²SCAN DFPT electron–phonon coupling with its ground state, Boltzmann resistivity and Eliashberg equations (5 atoms, 432 k-points, 16-point q-mesh, 8,192-point fine k- and q-mesh): 51 min on 16 vCPUs (Intel Xeon).", "Together these used 14 vCPU-hours."]}}